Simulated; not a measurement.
{"step": "NH2* + O* → NH* + OH*", "face": "CoSi(100)", "about": "Part of a network of reactions for the thermal atomic layer deposition of CoSi on itself. The slab was cut from the crystal at rev-vdW-DF2's lattice (a = 4.419 Å), and is 7.5 Å thick, with its lowest 50% of atoms held and Co and Si outermost. In rev-vdW-DF2 it had the lowest surface energy, by only 1 to 3%, of 29 endings of 6 low-index faces that aren't polar, each in its smallest cell, at chemical potentials midway between those of the film's equilibria with its two neighbouring solids. In rev-vdW-DF2's tests of this slab with Cl, CO and an adatom, a finer k-mesh than the energies' moved an energy of adsorption by up to 0.008 eV (0.5%), a wider cell (where the site was the same) by 0.005 eV (0.3%), and more held layers by 0.01 eV (0.7%), where the percentages are of those energies' mean size. The clean slab has no moment in rev-vdW-DF2, but r²SCAN+rVV10 has a magnetic state that is 20 meV an atom lower, which isn't used.", "method": "Plane-wave PAW DFT in our DFT code. rev-vdW-DF2 made the structures and vibrations, from starts that learned potentials proposed, and r²SCAN+rVV10, optB88-vdW and RPBE are single points on those structures. optB88-vdW is close kin to rev-vdW-DF2, so their agreement shows little, and RPBE has no dispersion, so it binds large fragments too weakly. A star marks what is adsorbed. Each fragment is alone in its cell on a clean face, where a film that grows is crowded and rough. Energies are electronic, with no zero-point energy unless they say so. The slab is Co48Si48, with its lowest 48 atoms held, in a cell of 1.17 nm² by 22.5 Å, with a dipole correction. Its k-mesh is 2×2 shifted for structures and 3×3 for energies, which are extrapolated from a Gaussian smearing of 0.2 eV. Each energy had a search for lower electronic states. rev-vdW-DF2's also tested for a magnet, and the other methods have spin only where it found one. Wavenumbers are with the slab held still, so by the reduced mass the stretch of a bond to one of its atoms is too low, by up to about half where that atom is much the lighter. Reactants and products are each at their lowest found, and apart, from runs that aren't among those timed here. Atoms count as bonded within 1.22 times the sum of their covalent radii plus 0.1 Å, and hollows of different stacking aren't told apart.", "search": "The learned potential PET-MAD began 18 scans and 40 guesses with the bonds half made, and refined the lowest, which it also tried at 24 other places. Another learned potential climbed from 32 copies of the lowest tops. DFT tried 3 of the lowest paths, and a lower one may exist. Moves between sites and conformers are taken to be faster than the step. One calculator jumped between all these structures, which is the likely cause of any warning on its trajectory's energy.", "known_errors": ["Against 15 barriers of small molecules on Ru, Rh, Ir and NiAl, derived from measurements (three are those of functionals that match molecular beams, one of them RPBE), the mean absolute error was 0.41 eV (46% of the mean size) in rev-vdW-DF2, 0.50 (55%) in r²SCAN+rVV10, 0.35 (39%) in optB88-vdW and 0.16 (18%) in RPBE. On average rev-vdW-DF2 put the 7 from the gas 0.56 eV (77%) too low, the 5 splittings on the surface 0.29 eV (31%) too low and the 3 recombinations 0.28 eV (22%) too high. In rev-vdW-DF2, 29 differences between them of over 0.2 eV (0.87 on average) were 58% off, and 86% had the right sign. So rev-vdW-DF2 missed our pass mark (0.2 eV and 25%, with differences under 50% off and 85% right in sign). RPBE met it. Trends between faces are barely tested. No measured case had a halogen, a precursor or a large ligand, or was on Mo or a silicide.", "A random 162 steps were searched again on PET-MAD alone, about three times as hard and from another seed. In rev-vdW-DF2 its top was over 0.1 eV lower (about 14% of a typical barrier) in 24, and that much higher in 11. Only 10 of the lower ones were converged saddles that lead to the products, and those were at most 0.5 eV lower.", "As a test of the program alone, VASP made r²SCAN+rVV10 single points on the same structures for 1099 steps of smaller fragments without spin. Its barriers differed from our DFT code's by a mean 0.004 eV (0.6% of their mean size), and by at most 0.03."], "outcome": "The top is a saddle that was converged on DFT's forces, with a negative curvature along its mode. DFT relaxations from its two sides gave the structures before and after it. Those could stop at 0.05 eV/Å, so either may be a shelf and no true minimum.", "top_above_the_reactants_eV": {"rev-vdW-DF2": 1.13, "r²SCAN+rVV10": 1.13, "optB88-vdW": 1.19, "RPBE": 1.13, "range": "0.06 eV, 5% of their mean size (0.06 eV without RPBE)"}, "reaction_energy_eV": {"rev-vdW-DF2": 0.42, "r²SCAN+rVV10": 0.42, "optB88-vdW": 0.44, "RPBE": 0.42, "range": "0.02 eV, 5% of their mean size (0.02 eV without RPBE)", "signs": "agree"}, "rates": {"about": "By transition-state theory, at kT/h over the highest in free energy of the top and the two sides, with no tunnelling, diffusion or count of equivalent paths. Where two fragments meet, a constant is per site, and is to be multiplied by both coverages. The adsorbate's atoms vibrate harmonically on a rigid slab, with imaginary modes and those under 50 cm⁻¹ raised to that, which understates the entropy of what is loosely bound.", "°C": [200, 300, 400], "forward": {"rev-vdW-DF2_zero_point_change_to_the_top_eV": -0.16, "rev-vdW-DF2_prefactor_over_the_top_at_300_°C_per_s": "8.2e+12", "log10_rate_constant_per_s": {"rev-vdW-DF2": [2.5, 4.3, 5.6], "r²SCAN+rVV10": [2.5, 4.4, 5.7], "optB88-vdW": [1.8, 3.8, 5.2], "RPBE": [2.5, 4.3, 5.6], "range": [0.7, 0.6, 0.5], "range_without_RPBE": [0.7, 0.6, 0.5]}}, "backward": {"rev-vdW-DF2_zero_point_change_to_the_top_eV": -0.12, "rev-vdW-DF2_prefactor_over_the_top_at_300_°C_per_s": "5.6e+12", "log10_rate_constant_per_s": {"rev-vdW-DF2": [6.4, 7.5, 8.3], "r²SCAN+rVV10": [6.5, 7.6, 8.4], "optB88-vdW": [6.0, 7.2, 8.0], "RPBE": [6.4, 7.5, 8.3], "range": [0.5, 0.4, 0.4], "range_without_RPBE": [0.5, 0.4, 0.4]}}}, "in_rev-vdW-DF2": {"apart": {"NH2*": "N to 1 Co and 1 Si", "O*": "O to 1 Co and 2 Si", "NH*": "N to 1 Co and 2 Si", "OH*": "O to 1 Co and 1 Si"}, "along_the_path": {"before": {"eV_against_the_top_on_the_structures_mesh": -1.01, "parting_N1–H3_Å": 1.03, "forming_H3–O4_Å": 2.4, "bonded": "N to 1 Co and 1 Si; O to 1 Co and 1 Si"}, "top": {"eV_against_the_top_on_the_structures_mesh": 0.0, "parting_N1–H3_Å": 1.44, "forming_H3–O4_Å": 1.15, "bonded": "N to 1 Co and 1 Si; O to 1 Co and 1 Si"}, "after": {"eV_against_the_top_on_the_structures_mesh": -0.25, "parting_N1–H3_Å": 2.63, "forming_H3–O4_Å": 0.98, "bonded": "N to 1 Co and 1 Si; O to 1 Si"}}, "at_the_top": {"bonds_to_the_slab_Å": {"N1–Si(s)": [1.76], "N1–Co(s)": [1.98], "O4–Si(s)": [1.69], "O4–Co(s)": [2.06]}, "own_bonds_Å": {"N1–H2": 1.03, "H3–O4": 1.15}, "bader_charge_e": -1.92, "bader_charges_e": {"N1": -1.49, "H2": 0.36, "H3": 0.58, "O4": -1.36}, "work_function_eV": {"clean": 4.79, "with_it": 4.83}, "d_band_centre_of_the_bonded_atoms_when_clean_eV": -1.05, "largest_move_of_a_slab_atom_Å": 0.2, "wavenumbers_cm-1": "1079i 202 223 315 468 604 689 745 878 1248 1495 3337", "structure_Å": "N1 0.00 0.00 1.49; H2 0.35 0.75 2.10; H3 0.71 -1.23 1.73; O4 1.66 -1.81 1.46; Si(s) -0.98 0.59 0.16; Co(s) 1.29 -0.36 0.04; Si(s) 2.27 -2.63 0.11"}}, "doubts": ["Some of these results are doubtful; see the notes after them."], "notes_on_the_results": {"doubts": ["NH2* has a moment, but r²SCAN+rVV10 would make the whole slab a magnet. So that method ran without spin, and its energy includes rev-vdW-DF2's change with spin, of -0.00 eV.", "OH* has a moment, but r²SCAN+rVV10 would make the whole slab a magnet. So that method ran without spin, and its energy includes rev-vdW-DF2's change with spin, of -0.00 eV."]}, "run_times": ["a search for a fragment's poses with the learned potential PET-MAD (99 atoms): 139 s on 16 vCPUs (AMD EPYC).", "a search for a step's saddles with the learned potential PET-MAD (100 atoms): 1,121 s on 16 vCPUs (AMD EPYC).", "rev-vdW-DF2 search for a saddle and its ends in our DFT code, with the learned potential PET-MAD choosing the steps (100 atoms): 1,038 s on 16 vCPUs (AMD EPYC).", "rev-vdW-DF2 relaxation of a slab in our DFT code (96 atoms): 26 s on 16 vCPUs (AMD EPYC).", "rev-vdW-DF2 single point on a slab in our DFT code, with a search for lower electronic states, 3 runs (96 to 100 atoms): 20 to 528 s each on 16 vCPUs (AMD EPYC).", "r²SCAN+rVV10 single point on a slab in our DFT code, with a search for lower electronic states, 2 runs (96 to 100 atoms): 140 to 229 s each on 16 vCPUs (AMD EPYC).", "optB88-vdW single point on a slab in our DFT code, with a search for lower electronic states, 2 runs (96 to 100 atoms): 38 to 50 s each on 16 vCPUs (AMD EPYC).", "RPBE single point on a slab in our DFT code, with a search for lower electronic states, 2 runs (96 to 100 atoms): 33 to 57 s each on 16 vCPUs (AMD EPYC).", "searches for saddles and their ends with a learned potential, and not DFT (100 atoms): 16 s on one shared H100.", "rev-vdW-DF2 force constants of an adsorbate by finite differences in our DFT code (100 atoms): 466 s on 16 vCPUs (AMD EPYC)."]}